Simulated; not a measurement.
{"property": "how strain changes a hop's barrier", "host": "β-Ga2O3", "formula": "Ga2O3", "defect": "an interstitial Mn", "symbol": "Mn_i", "method": "Plane-wave PAW DFT, in a supercell of 170 sites with one k-point away from Γ, Gaussian smearing of 0.01 eV and no symmetry, at 0 K and without vibrations, dispersion or spin–orbit coupling. The starts are the lowest form and the highest saddle of the lowest path for long-range travel that a search with elastic bands had found in r²SCAN, without strain and with an older build. r²SCAN relaxed the atoms to 0.005 eV/Å without strain, and to 0.01 at each strain of the series. The saddle, to twice those forces, came from a minimum-mode search that tested its curvature and order once but not its ends, and was mostly followed by relaxations across that mode and our own Newton steps along it. HSE06 and PBEsol each moved the atoms again, without strain. Each method has its own lattice and elastic constants, and its cutoff's middle is 570 eV in r²SCAN, 510 eV in HSE06 and 510 eV in PBEsol. Each relaxed cell was searched for lower electronic states, with an open shell's net spin held. A strained one starts from the unstrained structure and magnetic order, so another form may come lower under strain. Dipoles come from the stress less the perfect supercell's, averaged over the defect's own symmetry. Charged formation energies have Kumagai and Oba's correction, with r²SCAN's static permittivity and its slope in the strain. Their dipoles take the band edge's own slope, in place of the program's estimated offset. A barrier is a plain difference of energies.", "known_error": "This kind missed its check against measurements. The main methods missed five measured migration volumes, all small, by 93% of their mean size on average. Only one was in a host with a gap, germanium, where r²SCAN has the right sign but over twice the size. No saddle's anisotropy was checked. A migration volume can depend on the supercell's size, mostly in oxides and Ge. In r²SCAN a larger supercell changed 13 of 77 migration volumes by over 10% and 0.5 Å³, with a median of 19% among those. Ten of them were among the 32 in oxides, and two among the five in Ge.", "definitions": "Strain and stress are positive in tension. The conventional cell's a lies along x and its b in the plane of x and y, and tensors are listed as xx, yy, zz, yz, xz and xy. The elastic dipole is minus the formation energy's slope in the strain, with the atoms' chemical potentials fixed. The relaxation volume is that energy's slope in the pressure, where 1 Å³ is 6.24 meV/GPa. It's the crystal's change of volume at a fixed number of sites. An atom's listed neighbours are only its nearest, and may leave out bonds that are over about a tenth longer. A charged defect's values depend on where its electrons go, and have the Fermi level tied to the valence band's top unless they name the conduction band. Where a strain splits either edge, dipoles and slopes take its mean. The barrier is the saddle's energy over the lowest form's, which needn't lie beside it, and leaves out the defect's formation. The migration dipole is the saddle's less the mean over the lowest form's orientations, and a positive migration volume means that pressure raises the barrier. Under biaxial strain the crystal is a film on the named plane with a free face, and under uniaxial stress a bar along the named direction with free sides, both by linear elasticity.", "notes": ["In its lowest form the added Mn has taken a site of Ga, and the lattice nearby has made room for the Ga that it ousted.", "Another saddle on the path lay within 0.15 eV of this one, and could become the highest under strain.", "This charge needn't be the stable one at a given Fermi level.", "Without strain, one such path runs only along one line, or any equivalent one, and the search found none as low that spreads further.", "All the methods share a supercell and k-point that needn't have the host's symmetry. Where an unpaired electron has nearly equal orbitals to choose from, that can pick one or turn the dipole."], "host_crystal": {"space_group": "C2/m", "a_b_c_Å": {"r²SCAN": [12.256, 3.04, 5.809], "HSE06": [12.279, 3.042, 5.808], "PBEsol": [12.279, 3.047, 5.81]}, "β_in_r²SCAN_degrees": 103.8, "volume_per_atom_Å3": {"r²SCAN": 10.51, "HSE06": 10.53, "PBEsol": 10.56}, "bulk_modulus_GPa": {"r²SCAN": 181, "HSE06": 181, "PBEsol": 168}, "elastic_constants_in_r²SCAN_GPa": {"C11": 243, "C12": 126, "C13": 138, "C15": -20, "C22": 355, "C23": 84, "C25": 13, "C33": 355, "C35": 9, "C44": 55, "C46": 19, "C55": 74, "C66": 99}, "band_gap_eV": {"r²SCAN": 3.02, "HSE06": 4.19, "PBEsol": 2.23}, "gap_under_pressure_meV_per_GPa": {"r²SCAN": 45.0, "HSE06": 46.3, "PBEsol": 45.6}}, "lowest_form": {"charge": 3, "net_spin_μB": 4, "structure_in_r²SCAN": {"point_group_within_0.04_Å": "m", "in_words": "One Mn has 4 O at 1.83 to 1.97 Å and 1 Ga at 2.48 Å, and lies 0.62 Å from a site of Ga, which in the perfect crystal has 6 neighbours at a mean 2.00 Å. One Ga lies between the sites, with 4 O at 1.81 to 1.86 Å and 1 Mn at 2.48 Å. One Ga lies between the sites, with 4 O at 1.81 to 1.93 Å and 1 Ga at 2.60 Å. A site of Ga, which in the perfect crystal has 4 neighbours at a mean 1.84 Å, is empty, with 3 O at 1.77 to 1.89 Å and 1 O at 2.11 Å from its middle. The largest moments, in μB, are 3.57 on Mn.", "nearest_atoms_Å": ["Ga 0.66 0.01 0.49", "Ga -2.17 -0.01 0.62", "Mn 2.55 0.00 -1.12", "O -0.66 0.00 1.73", "O -2.07 1.53 -0.34", "O -2.08 -1.54 -0.35", "O 4.19 0.01 -0.31", "O 0.59 0.00 -1.35", "O 1.79 -1.46 0.64", "O 1.78 1.49 0.65", "O 2.44 1.67 -2.06", "O -4.10 0.00 0.58", "O 2.45 -1.68 -2.07", "Ga -4.00 -0.01 2.47"]}, "Bader_charges_and_volumes_in_r²SCAN": "Mn +1.77 e and 8.0 Å³; Ga +1.89 e and 8.3 Å³; Ga +1.95 e and 7.2 Å³; the perfect host's Ga +1.99 e and 7.7 Å³; the perfect host's O -1.33 e and 12.4 Å³", "elastic_dipole_eV": {"r²SCAN": [18.7, 15.1, 21.7, 0.0, -1.6, 0.0], "HSE06": [19.8, 15.7, 21.4, 0.0, -1.5, 0.0], "PBEsol": [16.5, 14.1, 20.7, 0.0, -1.1, 0.0]}, "relaxation_volume_Å3": {"r²SCAN": 16.3, "HSE06": 16.8, "PBEsol": 16.1}, "relaxation_volume_with_the_Fermi_level_at_the_conduction_band_Å3": {"r²SCAN": 38.0, "HSE06": 39.1, "PBEsol": 38.0}}, "saddle": {"charge": 3, "net_spin_μB": 4, "structure_in_r²SCAN": {"point_group_within_0.04_Å": "1", "in_words": "One Mn lies between the sites, with 5 O at 1.87 to 2.00 Å and 2 Ga at 2.55 to 2.69 Å. One Ga lies between the sites, with 4 O at 1.79 to 1.95 Å, 1 O at 2.12 Å and 1 Ga at 2.57 Å. A site of Ga, which in the perfect crystal has 4 neighbours at a mean 1.84 Å, is empty, with 2 O at 1.64 to 1.77 Å and 2 O at 1.97 to 2.00 Å from its middle. The host's other largest moves are Ga by 0.66 Å, O by 0.45 Å and O by 0.42 Å. The largest moments, in μB, are 3.56 on Mn and 0.13 on O.", "nearest_atoms_Å": ["Ga 1.09 0.57 -0.45", "Mn -1.08 -0.89 0.15", "O 0.85 -1.04 0.56", "O -0.47 0.22 -1.40", "O 1.06 1.93 0.71", "O -2.88 -1.11 -0.32", "O -1.28 -2.40 1.30", "O 3.02 0.31 -0.27", "O -1.49 0.36 1.66", "O 1.75 1.71 -2.12", "Ga 0.59 -2.82 0.05", "Ga 3.00 0.27 -2.16", "O 2.82 -2.70 -0.21"]}, "Bader_charges_and_volumes_in_r²SCAN": "Mn +1.76 e and 7.8 Å³; Ga +1.95 e and 7.1 Å³", "elastic_dipole_eV": {"r²SCAN": [16.4, 16.3, 18.7, 1.0, -0.7, -2.8], "HSE06": [17.3, 16.8, 18.3, 0.8, -0.4, -2.9], "PBEsol": [14.5, 15.1, 17.9, 1.0, -0.4, -2.5]}, "relaxation_volume_Å3": {"r²SCAN": 15.0, "HSE06": 15.4, "PBEsol": 14.8}, "relaxation_volume_with_the_Fermi_level_at_the_conduction_band_Å3": {"r²SCAN": 36.7, "HSE06": 37.6, "PBEsol": 36.7}}, "hop": {"largest_moves_between_its_ends": "Ga by (0.7, 0.0, -0.5) Å", "barrier_eV": {"r²SCAN": 0.57, "HSE06": 0.57, "PBEsol": 0.47}, "migration_dipole_eV": {"r²SCAN": [-2.2, 1.2, -3.0, 1.0, 0.9, -2.8], "HSE06": [-2.5, 1.1, -3.0, 0.8, 1.1, -2.9], "PBEsol": [-1.9, 1.1, -2.8, 1.0, 0.6, -2.5]}, "migration_volume_Å3": {"r²SCAN": -1.3, "HSE06": -1.4, "PBEsol": -1.2}, "slopes_of_the_barrier": {"meV_per_%_of_biaxial_strain": {"(0 0 1)": {"r²SCAN": -10, "HSE06": -6, "PBEsol": -11}}, "meV_per_%_of_strain_under_uniaxial_stress": {"[1 0 0]": {"r²SCAN": 13, "HSE06": 15, "PBEsol": 11}}}, "classical_rates_with_an_assumed_prefactor_of_1e13_per_s": {"at_400_°C": {"log10_of_hops_per_s": {"r²SCAN": 8.7, "HSE06": 8.7, "PBEsol": 9.5}, "factor_at_1_GPa_of_pressure": {"r²SCAN": 1.1, "HSE06": 1.2, "PBEsol": 1.1}, "range_of_the_methods_in_decades": 0.8}, "at_1000_°C": {"log10_of_hops_per_s": {"r²SCAN": 10.7, "HSE06": 10.7, "PBEsol": 11.1}, "factor_at_1_GPa_of_pressure": {"r²SCAN": 1.1, "HSE06": 1.1, "PBEsol": 1.1}, "range_of_the_methods_in_decades": 0.4}}}, "agreement_of_the_methods": "Each of the defect's volumes and slopes has 3 methods. Of the 7 that aren't close to zero, they agree on every sign, and their range is a median 4% of the largest size.", "series_in_r²SCAN": {"hydrostatic_pressure": {"volume_change_%": [-1.5, 0.0, 1.5], "pressure_GPa": [2.8, 0.0, -2.63], "lowest_form": {"mean_distance_from_Mn_to_its_4_nearest_O_Å": [1.909, 1.913, 1.918]}, "saddle": {"mean_distance_from_Mn_to_its_5_nearest_O_Å": [1.947, 1.953, 1.958]}, "barrier_eV": [0.55, 0.573, 0.592]}, "biaxial_strain_on_(0 0 1)": {"strain_%": [-2.0, -1.0, 0.0, 1.0, 2.0], "stress_GPa": [-6.97, -3.54, 0.0, 3.55, 7.05], "volume_change_per_unit_strain": 1.37, "lowest_form": {"mean_distance_from_Mn_to_its_4_nearest_O_Å": [1.908, 1.909, 1.913, 1.919, 1.926]}, "saddle": {"mean_distance_from_Mn_to_its_5_nearest_O_Å": [1.944, 1.948, 1.953, 1.957, 1.961]}, "barrier_eV": [0.632, 0.589, 0.573, 0.567, 0.563]}, "uniaxial_stress_along_[1 0 0]": {"strain_%": [-1.0, 0.0, 1.0], "stress_GPa": [-1.54, 0.0, 1.56], "volume_change_per_unit_strain": 0.38, "lowest_form": {"mean_distance_from_Mn_to_its_4_nearest_O_Å": [1.909, 1.913, 1.918]}, "saddle": {"mean_distance_from_Mn_to_its_5_nearest_O_Å": [1.95, 1.953, 1.956]}, "barrier_eV": [0.561, 0.573, 0.585]}}, "run_times": ["r²SCAN relaxation and search for lower states of the perfect supercell, in the DFT code (170 atoms): 139 s on 8 vCPUs (AMD EPYC).", "r²SCAN relaxation and search for lower states, in the DFT code (171 atoms): 382 s on 8 vCPUs (AMD EPYC).", "r²SCAN relaxations and searches for lower states under strain of the perfect supercell, in the DFT code, 3 runs (170 atoms): 254 to 506 s each on 8 vCPUs (AMD EPYC).", "r²SCAN relaxations and searches for lower states under strain, in the DFT code (171 atoms): 3,148 s on 8 vCPUs (AMD EPYC).", "r²SCAN saddle search and search for lower states, in the DFT code (171 atoms): 1,974 s on 8 vCPUs (AMD EPYC).", "r²SCAN saddle searches and searches for lower states under strain, in the DFT code (171 atoms): 3,783 s on 8 vCPUs (AMD EPYC).", "HSE06 relaxation and search for lower states of the perfect supercell, in the DFT code (170 atoms): 29 s on one H200.", "HSE06 relaxation and search for lower states, in the DFT code (171 atoms): 32 s on one H200.", "HSE06 saddle search and search for lower states, in the DFT code (171 atoms): 45 s on one H200.", "PBEsol relaxation and search for lower states of the perfect supercell, in the DFT code (170 atoms): 99 s on 8 vCPUs (AMD EPYC).", "PBEsol relaxation and search for lower states, in the DFT code (171 atoms): 274 s on 8 vCPUs (AMD EPYC).", "PBEsol saddle search and search for lower states, in the DFT code (171 atoms): 383 s on 8 vCPUs (AMD EPYC)."]}